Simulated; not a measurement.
{"formula": "GeSe", "space_group": "Pnma", "property": "the electronic and static permittivities, Born charges and optical vibrations at Γ", "method": {"name": "the dielectric response, starting from the crystal as relaxed in PBE+D3", "program": "our DFT code", "run_in": "PBE+D3", "as_run": ["Our DFT code calculated the response to a field and the vibrations at Γ by perturbation theory in PBE+D3, for the relaxed crystal. The k-mesh may be coarse for the vibrations. It wasn't refined further, since a small error in their forces would change the static permittivity by under 4%."], "by_quantity": ["birefringence: PBE+D3, of the electrons alone, at long wavelengths; in size", "refractive index: PBE+D3, of the electrons alone, at long wavelengths"], "in_general": "Perturbation theory gives the electronic permittivity and, except in most magnets, the Born charges. Where it can't take the ground state's functional, another stands in. Harmonic vibrations give the ions' part. Against measurements, r²SCAN's electronic permittivity was typically 5% off (HSE06's 2%), at worst 31% high or 66% low, and the top frequency 3%. Across 120 crystals, r²SCAN's static permittivity was typically 4% off below 20, and 21% above. Our DFT code gives the electrons' response and force constants. A repeat uses VASP. Our own scripts take slopes where runs give only forces or Berry phases, impose symmetry and sum rules, find the modes, and apply Gonze and Lee's formulas.", "caveats": ["In our tests r²SCAN's ε∞ was 7% above measurement in GaAs, but 29% in Cu₂O, whose band edge has d states."]}, "caution": "Some of these results are doubtful; see the notes after them.", "values": {"electronic_permittivity": 16.53, "static_permittivity": 26.7, "refractive_index": 4.066, "birefringence": 0.262, "lowest_optical_vibration_at_Γ_in_cm⁻¹": 29, "highest_vibration_at_Γ_without_the_longitudinal_shift_in_cm⁻¹": 217, "highest_vibration_at_Γ_with_the_longitudinal_shift_in_cm⁻¹": 217}, "structure": {"cell": {"a": 10.953, "b": 3.875, "c": 4.434}, "sites": [["Ge", "4c", 0.123, 0.25, 0.1143], ["Se", "4c", 0.3545, 0.25, 1.0018]], "relaxed_in": "PBE+D3", "starting_structure": "a measured one from the Crystallography Open Database"}, "notes_on_the_results": {"notes": ["Our DFT code calculated the response to a field and the vibrations at Γ by perturbation theory in PBE+D3, for the relaxed crystal. The k-mesh may be coarse for the vibrations. It wasn't refined further, since a small error in their forces would change the static permittivity by under 4%.", "Electronic permittivity ε∞, with the ions held: 15.59 along a, 17.73 along b and 16.28 along c, with a mean of 16.53. Well below the gap and above the vibrations, the mean gives a refractive index of 4.066, and the birefringence is 0.262. Light that passes straight through the layers has indices of 4.035 and 4.210, which differ by 0.176. In PBE+D3, whose gaps are usually too narrow, the least direct gap is only 0.93 eV, so the index and the figures that follow from it may be too large. In our tests r²SCAN's ε∞ was 7% above measurement in GaAs, but 29% in Cu₂O, whose band edge has d states.", "Born charges in e, as means over directions: Ge +2.90 (principal values +2.22, +3.12 and +3.35), Se −2.90 (principal values −3.37, −3.35 and −1.97).", "Static permittivity, with the ions free and the cell held: 23.4 along a, 32.6 along b and 24.0 along c, with a mean of 26.7. For a field straight across the layers it is 23.4. Of the 10.1 that the ions add to the mean, 4.97 comes from the vibration at 144 cm⁻¹ (kinetic energy 52% Ge and 48% Se), 1.80 from that at 173 cm⁻¹ (52% Se and 48% Ge) and 1.55 from that at 181 cm⁻¹ (56% Ge and 44% Se). The lowest vibration that adds 0.1 or more is at 77 cm⁻¹ (52% Se and 48% Ge), and adds 0.47. The polar vibrations' mean frequency, weighted by what each adds and taken over inverse squares, is 139 cm⁻¹.", "Optical vibrations at Γ, without the longitudinal shift, run from 29 to 217 cm⁻¹, and number 21. The lowest one's kinetic energy is 51% Ge and 49% Se, and the highest one's 51% Se and 49% Ge. With the field that a long polar wave brings, the polar vibrations reach 213 cm⁻¹ at most, so the highest frequency is still the 217 of one that isn't polar."], "on_the_method": {"caveats": ["In PBE+D3, whose gaps are usually too narrow, the least direct gap is only 0.93 eV, so the index and the figures that follow from it may be too large.", "D3's coefficients change steeply with this crystal's size, which may have given it a false cell, energy, modulus or magnetic order."]}}, "run_times": {"this_calculation": ["Our DFT code, PBE+D3 DFPT Γ-point phonons, permittivity and Born charges with their ground state (8 atoms, 120 k-points, 2,000-point non-uniform k-mesh for the field's response in a reduced basis): 8.1 min on 16 vCPUs (AMD EPYC)."]}}